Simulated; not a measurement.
{"formula": "Pd12CuAg3", "space_group": "P4/mmm", "property": "Bader charges", "method": {"name": "r²SCAN, with Bader's analysis of the density", "program": "our DFT code", "known_error": "In our tests on over 100 crystals, our DFT code's and VASP's mean charges of an element differed by 0.01 e in the median, and by about 0.3 e at most, in perchlorates, where our DFT code's match a calculation with all the electrons."}, "notes": ["A Bader charge is not an oxidation state: in a salt it's usually smaller, and in an alloy it also counts how the atoms share the space.", "Our own script averages the atoms' charges, and gives any maximum of the density on a bond between two like atoms of a non-metal or metalloid to those atoms.", "Electrons between the atoms, as in an electride, count as an atom's unless the density has a maximum there."], "caution": "The crystal's structure or ground state is in some doubt; see the notes after the results.", "structure": {"cell": {"a": 3.931, "c": 15.65}, "sites": [["Pd", "1a", 0, 0, 0], ["Pd", "1b", 0, 0, 0.5], ["Pd", "2g", 0, 0, 0.2451], ["Pd", "4i", 0, 0.5, 0.1178], ["Pd", "4i", 0, 0.5, 0.3727], ["Cu", "1c", 0.5, 0.5, 0], ["Ag", "1d", 0.5, 0.5, 0.5], ["Ag", "2h", 0.5, 0.5, 0.2455]], "relaxed_in": "r²SCAN", "starting_structure": "a calculated one from the Alexandria database"}, "values": {"mean_charges_e": {"Pd": -0.07, "Cu": 0.32, "Ag": 0.16}, "mean_basin_volumes_Å3": {"Pd": 15.5, "Cu": 11.2, "Ag": 14.8}}, "ground_state": {"method": "r²SCAN", "program": "our DFT code", "energy_above_hull_meV_per_atom": 9, "magnetic_order": "ferromagnetic", "kind_of_order_is_decided_in_this_method": false}, "notes_on_the_results": {"notes": ["The remaining notes are on the crystal's structure and ground state.", "The magnetic order is undecided, since the lowest states are too close to rank with confidence. DFT often gives a metal weak moments that the real one lacks, so this one's may not be real."]}, "run_times": {"this_property": ["Our DFT code, r²SCAN single point with Bader charges (16 atoms, 864 k-points, spin-polarised): 1.7 min on 16 vCPUs (Intel Xeon)."]}}